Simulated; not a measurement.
{"formula": "GdCoGa2", "space_group": "Cmmm", "property": "magnetic ground state among collinear orders", "method": {"name": "r²SCAN", "program": "dft", "known_error": "On metals of V to Ni other than oxides and halides in our tests, it told rightly whether a magnet has a net moment or is an antiferromagnet in 82 of 96, made strong magnets' net moments 14% too large on average, and gave moments to 13 of 22 that have no magnetic order. Its competing phases and elements may have used one too. Put on one zero, their energies agreed within 0.13 meV per atom in nine of ten, but about one magnetic run in fifty ended in another state."}, "notes": ["The moments are spins alone, and a site's is that within a sphere whose radius is about 0.4 of its atom's shortest bond.", "r²SCAN puts the magnetic metals Cr, Fe and Co too low in energy beside many of their compounds, so one that has been made can seem unstable, most of all where that element is among its competing phases.", "r²SCAN can give a metal moments that are too large, or that the real one lacks, and can choose the wrong order."], "caution": "Some of these results are doubtful; see the notes after them.", "values": {"magnetic_order": "antiferromagnetic", "kind_of_order_is_decided_in_this_method": true, "net_moment_μB_per_formula_unit": 0.0, "site_moments_μB": {"Gd": [7.11, -7.11], "Co": [1.24, -1.24]}, "list_of_orders": [{"order": "the ground state's order (spins opposed in all of the Co–Co pairs at 2.58 Å, all at 4.02 Å, all at 4.07 Å, none of the Gd–Gd pairs at 5.02 Å, half of the Co–Gd pairs at 3.11 Å and half at 5.39 Å)", "energy_meV_per_magnetic_atom": -31}, {"order": "spins opposed in all of the Co–Co pairs at 2.58 Å, all at 4.02 Å, all at 4.07 Å, all of the Gd–Gd pairs at 5.02 Å, half of the Co–Gd pairs at 3.11 Å and half at 5.39 Å", "energy_meV_per_magnetic_atom": -29}, {"order": "spins opposed in all of the Co–Co pairs at 2.58 Å, all at 4.02 Å, none at 4.07 Å, all of the Gd–Gd pairs at 5.02 Å, half of the Co–Gd pairs at 3.11 Å and half at 5.39 Å (0.9 μB on Co)", "energy_meV_per_magnetic_atom": -11.6}, {"order": "Co opposed to Gd (spins opposed in none of the Co–Co pairs at 2.58 Å, none at 4.02 Å, none at 4.07 Å, none of the Gd–Gd pairs at 5.02 Å, all of the Co–Gd pairs at 3.11 Å and all at 5.39 Å) (0.4 μB on Co)", "energy_meV_per_magnetic_atom": 0}]}, "structure": {"cell": {"a": 4.09, "b": 17.634, "c": 4.046}, "sites": [["Gd", "4i", 0, 0.3558, 0], ["Co", "4j", 0, 0.0731, 0.5], ["Ga", "2a", 0, 0, 0], ["Ga", "2c", 0.5, 0, 0.5], ["Ga", "4j", 0, 0.2085, 0.5]], "relaxed_in": "r²SCAN", "starting_structure": "a calculated one from the Materials Project"}, "ground_state": {"method": "r²SCAN", "program": "dft", "energy_above_hull_meV_per_atom": 49}, "notes_on_the_results": {"notes": ["By their coarse meshes of k-points, the list's energies can be several meV off.", "Co spins are opposed in all of the Co–Co pairs at 2.58 Å. Gd spins are opposed in all of the Gd–Gd pairs at 4.05 Å and in all at 4.09 Å.", "This is the lowest state found from 25 collinear starts. The list's distances and energies, per Gd or Co atom, are from rougher runs with fewer k-points, on the structure relaxed from parallel spins. With the two compared states relaxed and with the full k-points, this state lies 33 meV per Gd or Co atom below the state that parallel spins led to. Some spins of a parallel start turned over by themselves, so there is no relaxed parallel state to compare with. The list leaves out further states, from −11.4 up.", "In its magnetic order, a distortion strains the crystal by up to 0.2% and shifts atoms by up to 0.01 Å, which is averaged out in the structure that is given."]}}